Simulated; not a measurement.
{"formula": "MgNiIr2", "space_group": "C2/m", "property": "optical response and colour of a metal", "method": {"name": "r²SCAN", "program": "dft", "known_error": "In our tests on 21 metals, its reflectance near 633 nm missed the measured one by 4 percentage points in the median, but by 19 to 28 in copper, TiN and AuAl₂, and in an earlier test by 38 in VN."}, "notes": ["The spectrum is that of independent particles, without local fields or spin–orbit coupling. The free electrons' damping isn't calculated, but taken as 0.1 eV. The transitions between bands are smeared by 0.1 eV, and their lifetimes, which would smooth peaks and dips, are left out.", "A reflectance is a flat surface's at normal incidence, and the colour is that of its mirror reflection in daylight. They and ε are means over polarisations. The film is free-standing and has that mean ε, and the sunlight is AM1.5G. The sphere is far smaller than the wavelength, and a value for a range is a mean over photon energy.", "These are the figures of the magnetic order that is given, and can change much with that order. The plasma energy and colour can be far off if the moments are false.", "The lowest plasmon is taken as the first energy at which ε₁ rises through zero with an ε₂ under 2, or under 5 if that zero is sharp. The strongest peak of energy loss can lie far higher. Over 8 eV ε₁ often grazes zero, so the plasmon can be many eV wide, and another zero could have counted. Its energy hasn't been tested against measurement.", "The remaining notes are on the crystal's structure and ground state.", "r²SCAN can give a metal moments that are too large, or that the real one lacks, and can choose the wrong order."], "caution": "The crystal's structure or ground state is in some doubt; see the notes after the results.", "values": {"unscreened_plasma_energy_of_free_electrons_eV": 4.95, "least_unscreened_plasma_energy_over_polarisations_eV": 3.01, "polarisation_of_plasmon_and_onset": "in the direction in which the crystal conducts best", "lowest_plasmon_eV": 15.08, "interband_onset_eV": null, "reflectance_percent": {"450 nm": 57, "550 nm": 61, "633 nm": 64, "650 nm": 65}, "permittivity_at_633_nm": {"ε1": -8.8, "ε2": 22}, "interband_ε2": {"0.5 eV": 78, "0.75 eV": 62, "1 eV": 49, "1.25 eV": 41, "1.5 eV": 37, "2 eV": 22, "3 eV": 15, "5 eV": 5.5}, "plasmonic_quality_−ε1/ε2_at_633_nm": 0.39, "colour_CIELAB": {"L*": 82, "a*": 1, "b*": 4, "C*": 4}, "sunlight_absorbed_by_an_opaque_piece_percent": 34, "daylight_through_a_10_nm_film_percent": 21, "width_of_hyperbolic_range_eV": 0.0, "absorption_of_a_small_sphere_in_water_um2_per_um3": {"400 to 700 nm": 14, "700 to 1350 nm": 3.6}, "mean_interband_ε2_from_800_to_2500_nm": 51}, "structure": {"cell": {"a": 8.751, "b": 2.731, "c": 4.709, "beta": 100.98}, "sites": [["Mg", "2a", 0, 0, 0], ["Ni", "2d", 0, 0.5, 0.5], ["Ir", "4i", 0.2424, 0, 0.7354]], "relaxed_in": "r²SCAN", "starting_structure": "a calculated one from the Alexandria database"}, "ground_state": {"method": "r²SCAN", "program": "dft", "energy_above_hull_meV_per_atom": 108, "magnetic_order": "ferromagnetic", "kind_of_order_is_decided_in_this_method": false}, "notes_on_the_results": {"notes": ["The free electrons' plasma energy is 4.95 eV (6.3 along b, 5.0 along c and 3.0 perpendicular to the bc plane). The plasmon is given for light polarised in the direction in which the crystal conducts best. That polarisation's ε₁ first rises through zero at 5.55 eV, but with an ε₂ of 4.7 that is too damped to count as a plasmon. With such a loss a zero counts only if its width is under a fifth of its energy, and this one's width is 2.38 eV. The lowest zero that is sharp, or has little loss, is the plasmon at 15.08 eV.", "For light polarised in the direction in which the crystal conducts best, the ε₂ of the transitions between bands is already over 1 at 0.3 eV, the lowest energy that is looked at, so no onset is given. A clear window, in which it stays under 1 just above the plasmon, is looked for only where the plasmon lies under 5 eV.", "At 633 nm, depending on the polarisation, the reflectance runs from 61 to 65%, a contrast of 4 points.", "The absorption of a small sphere of it in water has no strong, clear peak between 0.5 and 5 eV, but rises to 88 μm² per μm³ by 5 eV. The sphere's plasmon needs ε₁ near −3.5 and a small ε₂.", "From 5.47 eV to 7.61 eV, ε₁ is negative for one polarisation and positive for another, and that is the widest of several such stretches. But to count as hyperbolic it has to be larger in size than ε₂ in both, and no such range is 0.05 eV wide. Within that stretch it comes nearest at 7.20 eV, where ε is −0.86 + 4.9i perpendicular to the bc plane and 0.77 + 6.1i along b.", "The remaining notes are on the crystal's structure and ground state.", "The magnetic order is undecided, since the lowest states are too close to rank with confidence."]}, "run_times": {"this_property": ["r²SCAN single point with independent-particle optics (4 atoms, 4,320 k-points, 2,160-point k-mesh for the optics, 67 bands, k·p interpolation between the k-points, spin-polarised): 63 s on 16 vCPUs (AMD EPYC)."]}}